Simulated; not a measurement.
{"material": "VP on O-terminated diamond(111)", "family": "contacts to diamond", "design": {"semiconductor": "diamond", "face": "(111)", "contact": "VP", "termination": "O"}, "name": "VP on O-terminated diamond(111)", "semiconductor": "diamond", "semiconductor_face": "(111)", "contact": "VP", "contact_structure": "relaxed from COD 1539250", "contact_space_group": "P6_3/mmc", "spin": "none, so any magnetic order is left out", "terminating_element": "O", "segregated_element": null, "method": "Periodic cells of alternating semiconductor and contact, each with two interfaces and its own orientation of the contact, which takes the strain. The learned potential PET-MAD chose each cell's endings and arrangement. Our DFT code then relaxed all but the semiconductor's middle in r²SCAN (PAW, 480 eV). A barrier joins r²SCAN's Fermi level to the bulk's HSE06 band edges through the electrostatic potential in that middle, with spin–orbit coupling in the valence edge. It and the interface energy are means of the cell's two interfaces. The interface energy is against the bulk semiconductor and the strained contact, whose strain energy is the learned potential's, at the chemical potentials given, which are in the middle of any range that is left free, and against the pure element for any added atoms. That with no reservoir has each cell at the potentials that favour it least, of those that the two crystals allow. A relaxation has settled once its forces are under 0.12 eV/Å and the next step promises under 0.03 eV, or once they are under 0.35 eV/Å and two steps have gained under 0.03 eV.", "check_against_measurements": {"summary": "This method failed its comparison with measurements on such contacts. Against published hole barriers of 38 contacts on bare or terminated diamond, it was 0.62 eV off (root mean square), and 0.31 eV too high on average. The difference between two contacts or terminations was 0.66 eV off, which ties with the 0.67 eV of predicting none. Compounds and interface energies are unchecked. That comparison came before terminated faces were made to keep their order, and a rerun of most of those cases was no better. The calculated gap is 5.30 eV, against a measured 5.47 (as quoted by Baumann and Nemanich, Journal of Applied Physics 83, 2072, 1998). So these values are this method's, and aren't known to be a real contact's.", "properties": {}}, "notes": ["the interface energy includes the added atoms' binding, against their own gas or crystal, so it can be negative", "every interface is clean and at 0 K; the search lets the outer 3 to 4 Å of each crystal mix, which for a reactive metal can take up most or all of the contact, as that may be only 11 Å thick", "the search is short and can miss the lowest arrangement, and the barriers have no image lowering or band bending", "the k-mesh is shifted to leave out the zone's centre, so states at a band's very edge aren't sampled; a negative barrier means that the Fermi level lies in the band, and its size is rough", "VASP supplied the band edges' small steps from the k-mesh to the true extrema, and the spin–orbit shift", "each face has one terminating atom for each of its outer atoms, and the search favoured arrangements that keep that layer on it under the contact"], "electron_barrier_eV": 3.34, "hole_barrier_eV": 1.96, "hse06_band_gap_eV": 5.3, "interface_energy_J_per_m2": -4.62, "interface_energy_with_no_reservoir_J_per_m2": -3.88, "values_are": "means over the cells", "cells_without_a_result": 0, "barrier_standard_error_eV": 0.37, "barrier_standard_error_is": "from the 0.52 eV by which such a contact's cells usually scatter", "chemical_potentials_against_the_elements_eV": {"C": 0.0, "V": -0.89, "P": -0.89}, "cells": [{"contact_face": "(0001)", "contact_strains_percent": [5.8, 5.8], "area_angstrom2": 38.4, "formula": "C140O14P16V20", "electron_barrier_eV": 3.21, "hole_barrier_eV": 2.09, "interface_energy_J_per_m2": -4.71, "k_mesh": [6, 6, 1], "largest_force_eV_per_angstrom": 0.346, "relaxation_settled": true, "thickest_mixed_layer_angstrom": 0.0, "contact_atoms": 36, "contact_atoms_over_3.6_angstrom_from_the_semiconductors": 28, "structure_from_the_learned_potential": {"lattice_angstrom": [[-1.259, 6.541, 0.0], [-5.035, -4.361, 0.0], [-0.639, -4.005, 36.039]], "species": ["V", "V", "V", "V", "P", "P", "P", "P", "V", "V", "V", "V", "O", "O", "O", "O", "O", "O", "O", "C", "C", "C", "C", "C", "C", "C", "C", "C", "C", "C", "C", "C", "C", "C", "C", "C", "C", "C", "C", "C", "C", "C", "C", "C", "C", "C", "C", "C", "C", "C", "C", "C", "C", "C", "C", "C", "C", "C", "C", "C", "C", "C", "C", "C", "C", "C", "C", "C", "C", "C", "C", "C", "C", "C", "C", "C", "C", "C", "C", "C", "C", "C", "C", "C", "C", "C", "C", "C", "C", "C", "C", "C", "C", "C", "C", "C", "C", "C", "C", "C", "C", "C", "C", "C", "C", "C", "C", "C", "C", "C", "C", "C", "C", "C", "C", "C", "C", "C", "C", "C", "C", "C", "C", "C", "C", "C", "C", "C", "C", "C", "C", "C", "C", "C", "C", "C", "C", "C", "C", "C", "C", "C", "C", "C", "C", "C", "C", "C", "C", "C", "C", "C", "C", "C", "C", "C", "C", "C", "C", "O", "O", "O", "O", "O", "O", "O", "V", "V", "V", "V", "P", "P", "P", "P", "V", "V", "V", "V", "P", "P", "P", "P", "V", "V", "V", "V", "P", "P", "P", "P"], "cartesian_positions_angstrom": [[-1.241, 3.641, -14.053], [-3.64, 1.375, -14.057], [-0.756, 0.286, -14.058], [-3.165, -1.648, -14.059], [-5.032, 2.912, -12.858], [-2.59, 5.036, -12.593], [-1.798, 1.784, -12.587], [-4.416, -0.264, -12.577], [-1.264, 3.64, -11.176], [-3.715, 1.99, -11.113], [-0.196, 0.041, -11.113], [-3.646, -2.031, -11.111], [-5.037, 2.91, -9.888], [-2.52, 2.898, -9.89], [-5.032, -1.457, -9.894], [-1.266, 5.096, -9.888], [-1.27, 0.728, -9.859], [-3.768, 0.716, -9.862], [-2.517, -1.44, -9.859], [-2.517, 2.906, -8.491], [-5.038, -1.455, -8.495], [-1.262, 5.087, -8.488], [-3.774, 0.734, -8.482], [-1.258, 0.718, -8.479], [-2.525, -1.454, -8.478], [-5.034, 2.909, -8.456], [-1.259, 3.632, -7.98], [-5.041, -2.907, -7.965], [-1.263, -0.732, -7.963], [-2.514, 1.454, -7.96], [-3.772, 3.634, -7.961], [-3.783, -0.724, -7.968], [-5.038, 1.453, -7.962], [-1.245, 3.634, -6.43], [-2.5, 1.454, -6.416], [-1.258, -0.733, -6.421], [-5.026, -2.905, -6.423], [-3.773, -0.729, -6.426], [-5.032, 1.451, -6.42], [-3.773, 3.63, -6.419], [-1.244, 2.185, -5.905], [0.004, 0.0, -5.912], [-3.771, -2.181, -5.904], [-5.026, -0.001, -5.906], [-3.768, 2.174, -5.908], [-2.517, -0.002, -5.9], [-2.508, 4.352, -5.911], [-1.253, 2.192, -4.364], [0.003, 0.001, -4.369], [-3.769, 2.183, -4.367], [-3.766, -2.171, -4.365], [-2.51, 0.007, -4.362], [-5.032, 0.006, -4.368], [-2.51, 4.365, -4.37], [-5.026, -1.447, -3.855], [-1.254, 5.088, -3.854], [-3.773, 0.728, -3.857], [-5.029, 2.912, -3.858], [-1.251, 0.735, -3.855], [-2.514, 2.916, -3.854], [-2.505, -1.446, -3.854], [-5.036, -1.454, -2.313], [-1.259, 5.088, -2.313], [-3.777, 0.727, -2.313], [-5.036, 2.907, -2.313], [-1.259, 0.727, -2.313], [-2.518, 2.907, -2.313], [-2.518, -1.454, -2.313], [-3.777, -0.727, -1.799], [-5.036, 1.454, -1.799], [-2.518, 1.454, -1.799], [-3.777, 3.634, -1.799], [-5.036, -2.907, -1.799], [-1.259, 3.634, -1.799], [-1.259, -0.727, -1.799], [-3.777, -0.727, -0.257], [-5.036, 1.454, -0.257], [-2.518, 1.454, -0.257], [-3.777, 3.634, -0.257], [-5.036, -2.907, -0.257], [-1.259, 3.634, -0.257], [-1.259, -0.727, -0.257], [-2.518, 0.0, 0.257], [-3.777, 2.18, 0.257], [-1.259, 2.18, 0.257], [-2.518, 4.361, 0.257], [-3.777, -2.18, 0.257], [-5.036, 0.0, 0.257], [-1.259, 6.541, 0.257], [-2.518, 0.0, 1.799], [-3.777, 2.18, 1.799], [-1.259, 2.18, 1.799], [-2.518, 4.361, 1.799], [-3.777, -2.18, 1.799], [-5.036, 0.0, 1.799], [-1.259, 6.541, 1.799], [-1.259, 0.727, 2.313], [-2.518, 2.907, 2.313], [-5.036, -1.454, 2.313], [-1.259, 5.088, 2.313], [-2.518, -1.454, 2.313], [-3.777, 0.727, 2.313], [-5.036, 2.907, 2.313], [-1.258, 0.729, 3.855], [-2.513, 2.91, 3.853], [-5.036, -1.452, 3.856], [-1.259, 5.092, 3.855], [-2.518, -1.446, 3.852], [-3.774, 0.728, 3.858], [-5.033, 2.908, 3.854], [-3.777, -0.726, 4.364], [-1.256, 3.639, 4.369], [-3.773, 3.64, 4.362], [-5.034, -2.907, 4.367], [-5.032, 1.456, 4.37], [-2.516, 1.459, 4.37], [-1.259, -0.726, 4.372], [-3.773, -0.728, 5.9], [-5.03, 1.457, 5.909], [-3.776, 3.636, 5.904], [-5.035, -2.905, 5.905], [-2.511, 1.453, 5.909], [-1.253, 3.636, 5.91], [-1.26, -0.726, 5.913], [-2.518, 0.002, 6.42], [-5.027, 0.003, 6.416], [-2.515, 4.36, 6.418], [-3.778, -2.18, 6.419], [-3.769, 2.182, 6.419], [-6.292, 2.182, 6.412], [-1.254, 2.184, 6.424], [-6.287, 2.181, 7.953], [-2.518, -0.0, 7.959], [-5.039, -0.001, 7.956], [-1.254, 2.184, 7.966], [-3.776, -2.187, 7.959], [-2.52, 4.363, 7.961], [-3.777, 2.177, 7.963], [-1.256, 0.724, 8.471], [-1.261, 5.089, 8.474], [-5.033, 2.905, 8.478], [-3.776, 0.721, 8.471], [-2.522, -1.454, 8.473], [-5.028, -1.451, 8.477], [-2.518, 2.909, 8.477], [-5.036, 2.903, 10.013], [-1.27, 5.089, 10.015], [-1.258, 0.726, 10.014], [-3.781, 0.725, 10.012], [-5.038, -1.46, 10.018], [-2.519, -1.451, 10.015], [-2.519, 2.904, 10.026], [-3.781, -0.729, 10.514], [-5.043, 1.45, 10.528], [-5.032, -2.912, 10.526], [-1.263, -0.72, 10.534], [-3.779, 3.632, 10.536], [-1.259, 3.634, 10.536], [-2.52, 1.45, 10.539], [-5.04, 1.457, 11.908], [-5.04, -2.916, 11.904], [-1.253, -0.728, 11.913], [-3.79, 3.63, 11.937], [-1.256, 3.64, 11.937], [-2.52, 1.438, 11.94], [-3.778, -0.728, 11.944], [-5.104, 0.191, 13.165], [-3.918, -2.334, 13.164], [-2.323, -0.05, 13.167], [-2.519, 2.903, 13.217], [-1.187, 1.508, 14.631], [-4.4, 2.442, 14.621], [-1.983, 4.757, 14.632], [-3.785, -0.732, 14.908], [-1.762, -0.28, 16.101], [-4.393, -2.717, 16.101], [-5.178, 0.81, 16.102], [-2.538, 2.895, 16.094], [-3.169, 1.089, 17.57], [-0.633, 3.25, 17.541], [-2.506, -2.176, 17.57], [-0.008, -0.002, 17.658], [-5.042, 0.637, 19.041], [-2.472, 2.902, 19.038], [-4.413, -2.462, 19.041], [-1.947, -0.367, 19.044], [-4.41, 2.538, 20.425], [-1.912, 4.712, 20.51], [-3.785, -0.715, 20.539], [-1.25, 1.447, 20.513]]}, "structure_relaxed_in_r2scan": {"lattice_angstrom": [[-1.259, 6.541, 0.0], [-5.035, -4.361, 0.0], [-0.653, -3.987, 36.071]], "species": ["V", "V", "V", "V", "P", "P", "P", "P", "V", "V", "V", "V", "O", "O", "O", "O", "O", "O", "O", "C", "C", "C", "C", "C", "C", "C", "C", "C", "C", "C", "C", "C", "C", "C", "C", "C", "C", "C", "C", "C", "C", "C", "C", "C", "C", "C", "C", "C", "C", "C", "C", "C", "C", "C", "C", "C", "C", "C", "C", "C", "C", "C", "C", "C", "C", "C", "C", "C", "C", "C", "C", "C", "C", "C", "C", "C", "C", "C", "C", "C", "C", "C", "C", "C", "C", "C", "C", "C", "C", "C", "C", "C", "C", "C", "C", "C", "C", "C", "C", "C", "C", "C", "C", "C", "C", "C", "C", "C", "C", "C", "C", "C", "C", "C", "C", "C", "C", "C", "C", "C", "C", "C", "C", "C", "C", "C", "C", "C", "C", "C", "C", "C", "C", "C", "C", "C", "C", "C", "C", "C", "C", "C", "C", "C", "C", "C", "C", "C", "C", "C", "C", "C", "C", "C", "C", "C", "C", "C", "C", "O", "O", "O", "O", "O", "O", "O", "V", "V", "V", "V", "P", "P", "P", "P", "V", "V", "V", "V", "P", "P", "P", "P", "V", "V", "V", "V", "P", "P", "P", "P"], "cartesian_positions_angstrom": [[-1.211, 3.612, -14.065], [-3.61, 1.371, -14.057], [-0.743, 0.276, -14.061], [-3.2, -1.662, -14.057], [-5.021, 2.886, -12.866], [-2.572, 5.01, -12.607], [-1.774, 1.78, -12.591], [-4.424, -0.272, -12.572], [-1.277, 3.617, -11.173], [-3.72, 1.966, -11.113], [-0.21, 0.072, -11.118], [-3.608, -2.049, -11.115], [-5.036, 2.899, -9.924], [-2.515, 2.885, -9.878], [-5.014, -1.44, -9.885], [-1.28, 5.092, -9.888], [-1.281, 0.731, -9.844], [-3.755, 0.699, -9.841], [-2.501, -1.446, -9.846], [-2.509, 2.895, -8.487], [-5.026, -1.454, -8.493], [-1.268, 5.079, -8.495], [-3.767, 0.726, -8.475], [-1.257, 0.716, -8.476], [-2.52, -1.455, -8.477], [-5.032, 2.905, -8.479], [-1.253, 3.626, -7.985], [-5.03, -2.91, -7.969], [-1.255, -0.735, -7.957], [-2.511, 1.451, -7.955], [-3.771, 3.625, -7.97], [-3.776, -0.732, -7.956], [-5.039, 1.45, -7.978], [-1.26, 3.627, -6.435], [-2.519, 1.448, -6.423], [-1.269, -0.73, -6.423], [-5.031, -2.914, -6.423], [-3.786, -0.728, -6.422], [-5.04, 1.453, -6.429], [-3.777, 3.625, -6.423], [-1.259, 2.173, -5.914], [-0.006, -0.009, -5.909], [-3.774, -2.183, -5.911], [-5.042, -0.002, -5.912], [-3.778, 2.172, -5.91], [-2.526, -0.004, -5.905], [-2.517, 4.358, -5.914], [-1.264, 2.17, -4.371], [-0.007, -0.002, -4.368], [-3.778, 2.172, -4.369], [-3.781, -2.184, -4.37], [-2.527, -0.006, -4.366], [-5.046, -0.009, -4.37], [-2.522, 4.354, -4.37], [-5.042, -1.465, -3.856], [-1.264, 5.086, -3.854], [-3.787, 0.719, -3.852], [-5.037, 2.902, -3.858], [-1.267, 0.718, -3.852], [-2.519, 2.9, -3.855], [-2.523, -1.461, -3.854], [-5.036, -1.454, -2.313], [-1.259, 5.088, -2.313], [-3.777, 0.727, -2.313], [-5.036, 2.907, -2.313], [-1.259, 0.727, -2.313], [-2.518, 2.907, -2.313], [-2.518, -1.454, -2.313], [-3.777, -0.727, -1.799], [-5.036, 1.454, -1.799], [-2.518, 1.454, -1.799], [-3.777, 3.634, -1.799], [-5.036, -2.907, -1.799], [-1.259, 3.634, -1.799], [-1.259, -0.727, -1.799], [-3.777, -0.727, -0.257], [-5.036, 1.454, -0.257], [-2.518, 1.454, -0.257], [-3.777, 3.634, -0.257], [-5.036, -2.907, -0.257], [-1.259, 3.634, -0.257], [-1.259, -0.727, -0.257], [-2.518, 0.0, 0.257], [-3.777, 2.18, 0.257], [-1.259, 2.18, 0.257], [-2.518, 4.361, 0.257], [-3.777, -2.18, 0.257], [-5.036, 0.0, 0.257], [-1.259, 6.541, 0.257], [-2.518, 0.0, 1.799], [-3.777, 2.18, 1.799], [-1.259, 2.18, 1.799], [-2.518, 4.361, 1.799], [-3.777, -2.18, 1.799], [-5.036, 0.0, 1.799], [-1.259, 6.541, 1.799], [-1.259, 0.727, 2.313], [-2.518, 2.907, 2.313], [-5.036, -1.454, 2.313], [-1.259, 5.088, 2.313], [-2.518, -1.454, 2.313], [-3.777, 0.727, 2.313], [-5.036, 2.907, 2.313], [-1.26, 0.724, 3.854], [-2.523, 2.904, 3.858], [-5.035, -1.456, 3.852], [-1.263, 5.084, 3.856], [-2.518, -1.453, 3.853], [-3.779, 0.72, 3.853], [-5.035, 2.904, 3.857], [-3.777, -0.733, 4.373], [-1.258, 3.629, 4.368], [-3.78, 3.637, 4.372], [-5.038, -2.908, 4.364], [-5.036, 1.448, 4.365], [-2.52, 1.446, 4.368], [-1.261, -0.729, 4.365], [-3.78, -0.73, 5.911], [-5.041, 1.45, 5.907], [-3.783, 3.634, 5.913], [-5.037, -2.904, 5.904], [-2.524, 1.453, 5.91], [-1.26, 3.635, 5.91], [-1.264, -0.727, 5.904], [-2.522, -0.003, 6.422], [-5.034, -0.002, 6.423], [-2.522, 4.359, 6.421], [-3.781, -2.18, 6.424], [-3.782, 2.179, 6.422], [-6.298, 2.183, 6.417], [-1.262, 2.181, 6.422], [-6.297, 2.179, 7.96], [-2.522, 0.001, 7.963], [-5.041, 0.0, 7.963], [-1.259, 2.181, 7.966], [-3.778, -2.181, 7.962], [-2.521, 4.366, 7.965], [-3.78, 2.182, 7.965], [-1.263, 0.728, 8.478], [-1.261, 5.086, 8.479], [-5.036, 2.909, 8.478], [-3.781, 0.726, 8.479], [-2.524, -1.454, 8.48], [-5.032, -1.451, 8.476], [-2.519, 2.909, 8.482], [-5.032, 2.904, 10.011], [-1.263, 5.089, 10.01], [-1.255, 0.73, 10.01], [-3.774, 0.729, 10.027], [-5.034, -1.455, 10.024], [-2.516, -1.457, 10.026], [-2.519, 2.91, 10.035], [-3.772, -0.726, 10.531], [-5.043, 1.45, 10.531], [-5.027, -2.916, 10.535], [-1.257, -0.719, 10.53], [-3.783, 3.626, 10.548], [-1.261, 3.643, 10.538], [-2.506, 1.454, 10.544], [-5.042, 1.472, 11.898], [-5.046, -2.912, 11.902], [-1.243, -0.744, 11.897], [-3.794, 3.62, 11.94], [-1.259, 3.65, 11.931], [-2.494, 1.447, 11.94], [-3.773, -0.726, 11.978], [-5.089, 0.207, 13.169], [-3.94, -2.317, 13.173], [-2.306, -0.079, 13.174], [-2.498, 2.921, 13.228], [-1.202, 1.526, 14.66], [-4.386, 2.445, 14.626], [-2.001, 4.756, 14.645], [-3.788, -0.712, 14.921], [-1.771, -0.282, 16.114], [-4.352, -2.705, 16.11], [-5.201, 0.803, 16.11], [-2.563, 2.922, 16.118], [-3.18, 1.09, 17.585], [-0.64, 3.244, 17.554], [-2.518, -2.176, 17.61], [-0.012, 0.006, 17.671], [-5.03, 0.628, 19.059], [-2.462, 2.883, 19.063], [-4.432, -2.441, 19.065], [-1.966, -0.335, 19.06], [-4.415, 2.542, 20.453], [-1.908, 4.724, 20.513], [-3.787, -0.696, 20.57], [-1.247, 1.458, 20.539]]}}, {"contact_face": "(10-10)", "contact_strains_percent": [5.8, -6.8], "area_angstrom2": 38.4, "formula": "C140O14P16V20", "electron_barrier_eV": 3.47, "hole_barrier_eV": 1.83, "interface_energy_J_per_m2": -4.53, "k_mesh": [6, 6, 1], "largest_force_eV_per_angstrom": 0.25, "relaxation_settled": true, "thickest_mixed_layer_angstrom": 0.0, "contact_atoms": 36, "contact_atoms_over_3.6_angstrom_from_the_semiconductors": 28, "structure_from_the_learned_potential": {"lattice_angstrom": [[-1.259, 6.541, 0.0], [-5.035, -4.361, 0.0], [0.828, 0.613, 35.827]], "species": ["V", "V", "V", "V", "P", "P", "P", "P", "V", "V", "V", "V", "O", "O", "O", "O", "O", "O", "O", "C", "C", "C", "C", "C", "C", "C", "C", "C", "C", "C", "C", "C", "C", "C", "C", "C", "C", "C", "C", "C", "C", "C", "C", "C", "C", "C", "C", "C", "C", "C", "C", "C", "C", "C", "C", "C", "C", "C", "C", "C", "C", "C", "C", "C", "C", "C", "C", "C", "C", "C", "C", "C", "C", "C", "C", "C", "C", "C", "C", "C", "C", "C", "C", "C", "C", "C", "C", "C", "C", "C", "C", "C", "C", "C", "C", "C", "C", "C", "C", "C", "C", "C", "C", "C", "C", "C", "C", "C", "C", "C", "C", "C", "C", "C", "C", "C", "C", "C", "C", "C", "C", "C", "C", "C", "C", "C", "C", "C", "C", "C", "C", "C", "C", "C", "C", "C", "C", "C", "C", "C", "C", "C", "C", "C", "C", "C", "C", "C", "C", "C", "C", "C", "C", "C", "C", "C", "C", "C", "C", "O", "O", "O", "O", "O", "O", "O", "V", "V", "V", "V", "P", "P", "P", "P", "V", "V", "V", "V", "P", "P", "P", "P", "V", "V", "V", "V", "P", "P", "P", "P"], "cartesian_positions_angstrom": [[-3.937, -2.574, -16.212], [-1.637, 1.235, -16.196], [-4.497, 0.556, -16.099], [-2.293, 4.371, -16.086], [-6.224, 1.95, -15.136], [-5.609, -1.278, -14.984], [-2.928, 0.852, -14.342], [-3.863, 4.06, -14.338], [-1.304, -0.781, -13.22], [-2.256, 2.88, -13.199], [-4.875, 1.533, -13.162], [-3.909, -0.862, -13.149], [-1.252, 6.525, -11.968], [-5.04, 0.051, -11.932], [-2.491, 4.35, -11.925], [-2.536, -0.04, -11.916], [-1.246, 2.164, -11.903], [-3.719, 2.226, -11.908], [-3.814, -2.182, -11.902], [-6.295, 2.174, -10.549], [-1.261, 2.178, -10.529], [-3.787, -2.177, -10.531], [-5.032, 0.016, -10.522], [-2.519, -0.022, -10.522], [-2.511, 4.36, -10.523], [-3.765, 2.193, -10.517], [-1.258, 0.718, -10.024], [-5.039, 2.909, -10.023], [-3.77, 0.73, -10.012], [-1.257, 5.09, -10.017], [-5.036, -1.446, -10.014], [-2.519, -1.461, -10.008], [-2.514, 2.911, -10.006], [-1.258, 0.722, -8.476], [-1.257, 5.089, -8.476], [-5.038, 2.907, -8.477], [-3.771, 0.725, -8.472], [-5.037, -1.446, -8.477], [-2.516, 2.912, -8.468], [-2.519, -1.46, -8.473], [-2.515, 1.455, -7.96], [-3.777, 3.633, -7.956], [-5.037, -2.905, -7.964], [-3.775, -0.727, -7.958], [-5.034, 1.452, -7.961], [-1.259, -0.731, -7.96], [-1.258, 3.637, -7.954], [-3.782, 3.632, -6.417], [-3.784, -0.728, -6.419], [-2.521, 1.454, -6.417], [-1.263, 3.635, -6.416], [-5.039, -2.911, -6.421], [-1.267, -0.727, -6.418], [-5.041, 1.458, -6.418], [-0.008, -0.001, -5.903], [-2.522, 4.361, -5.903], [-3.782, -2.182, -5.903], [-2.526, -0.001, -5.904], [-5.04, 0.003, -5.902], [-1.26, 2.179, -5.907], [-3.781, 2.18, -5.901], [-1.265, 6.541, -4.363], [-3.78, -2.182, -4.365], [-2.524, 0.002, -4.364], [-1.262, 2.182, -4.368], [-2.524, 4.362, -4.364], [-5.039, -0.001, -4.363], [-3.779, 2.183, -4.363], [-5.038, -1.455, -3.853], [-1.263, 5.087, -3.853], [-3.782, 0.73, -3.853], [-5.04, 2.906, -3.853], [-1.265, 0.73, -3.854], [-2.52, 2.907, -3.853], [-2.524, -1.452, -3.852], [-5.036, -1.454, -2.313], [-1.259, 5.088, -2.313], [-3.777, 0.727, -2.313], [-5.036, 2.907, -2.313], [-1.259, 0.727, -2.313], [-2.518, 2.907, -2.313], [-2.518, -1.454, -2.313], [-3.777, -0.727, -1.799], [-5.036, 1.454, -1.799], [-2.518, 1.454, -1.799], [-3.777, 3.634, -1.799], [-5.036, -2.907, -1.799], [-1.259, 3.634, -1.799], [-1.259, -0.727, -1.799], [-3.777, -0.727, -0.257], [-5.036, 1.454, -0.257], [-2.518, 1.454, -0.257], [-3.777, 3.634, -0.257], [-5.036, -2.907, -0.257], [-1.259, 3.634, -0.257], [-1.259, -0.727, -0.257], [-2.518, 0.0, 0.257], [-3.777, 2.18, 0.257], [-1.259, 2.18, 0.257], [-2.518, 4.361, 0.257], [-3.777, -2.18, 0.257], [-5.036, 0.0, 0.257], [-1.259, 6.541, 0.257], [-2.518, 0.0, 1.799], [-3.777, 2.18, 1.799], [-1.259, 2.18, 1.799], [-2.518, 4.361, 1.799], [-3.777, -2.18, 1.799], [-5.036, 0.0, 1.799], [-1.259, 6.541, 1.799], [-1.259, 0.727, 2.313], [-2.518, 2.907, 2.313], [-5.036, -1.454, 2.313], [-1.259, 5.088, 2.313], [-2.518, -1.454, 2.313], [-3.777, 0.727, 2.313], [-5.036, 2.907, 2.313], [-1.263, 0.727, 3.854], [-2.517, 2.909, 3.854], [-5.04, -1.459, 3.854], [-1.256, 5.088, 3.852], [-2.52, -1.451, 3.854], [-3.78, 0.728, 3.852], [-5.036, 2.906, 3.853], [-1.257, -0.729, 4.365], [-1.259, 3.636, 4.366], [-5.037, -2.912, 4.368], [-5.034, 1.455, 4.371], [-3.783, -0.726, 4.364], [-3.778, 3.634, 4.363], [-2.522, 1.455, 4.368], [-1.265, -0.735, 5.903], [-1.266, 3.633, 5.905], [-3.776, -0.726, 5.902], [-5.044, -2.908, 5.907], [-5.039, 1.458, 5.908], [-3.787, 3.639, 5.902], [-2.518, 1.455, 5.91], [-0.01, -0.002, 6.417], [-3.789, -2.178, 6.421], [-2.525, 4.353, 6.42], [-2.516, -0.004, 6.423], [-5.04, 0.003, 6.409], [-1.263, 2.185, 6.429], [-3.775, 2.187, 6.418], [-6.298, 2.176, 7.954], [-3.783, -2.178, 7.963], [-5.039, 0.009, 7.947], [-2.512, -0.003, 7.962], [-2.518, 4.353, 7.962], [-3.772, 2.179, 7.966], [-1.259, 2.186, 7.978], [-5.048, 2.896, 8.459], [-1.268, 5.09, 8.472], [-2.515, -1.468, 8.468], [-5.035, -1.429, 8.471], [-1.252, 0.729, 8.481], [-3.767, 0.723, 8.472], [-2.516, 2.91, 8.501], [-1.269, 0.751, 9.853], [-5.093, 2.867, 9.852], [-3.736, 0.731, 9.844], [-5.011, -1.416, 9.868], [-1.287, 5.101, 9.876], [-2.504, -1.502, 9.879], [-2.519, 2.917, 9.92], [-3.632, -0.584, 11.094], [-3.936, 3.552, 11.111], [-0.26, 0.032, 11.143], [-1.207, 3.694, 11.17], [-4.949, 1.04, 12.283], [-4.627, -2.295, 12.286], [-1.943, -0.166, 12.934], [-2.588, 3.144, 13.078], [-1.482, 5.083, 14.027], [-3.056, -2.001, 14.042], [-0.882, 1.686, 14.14], [-3.616, 1.132, 14.155], [-4.812, -0.708, 15.002], [-5.375, 2.577, 14.978], [-2.262, 1.489, 16.015], [-2.887, 4.763, 15.937], [-0.517, 0.123, 16.856], [-1.172, 3.403, 16.918], [-3.993, 2.852, 16.885], [-3.363, -0.417, 16.887], [-5.098, 0.943, 17.834], [-4.463, -2.326, 17.755], [-2.612, 3.13, 18.79], [-1.914, -0.124, 18.77]]}, "structure_relaxed_in_r2scan": {"lattice_angstrom": [[-1.259, 6.541, 0.0], [-5.035, -4.361, 0.0], [0.782, 0.459, 35.877]], "species": ["V", "V", "V", "V", "P", "P", "P", "P", "V", "V", "V", "V", "O", "O", "O", "O", "O", "O", "O", "C", "C", "C", "C", "C", "C", "C", "C", "C", "C", "C", "C", "C", "C", "C", "C", "C", "C", "C", "C", "C", "C", "C", "C", "C", "C", "C", "C", "C", "C", "C", "C", "C", "C", "C", "C", "C", "C", "C", "C", "C", "C", "C", "C", "C", "C", "C", "C", "C", "C", "C", "C", "C", "C", "C", "C", "C", "C", "C", "C", "C", "C", "C", "C", "C", "C", "C", "C", "C", "C", "C", "C", "C", "C", "C", "C", "C", "C", "C", "C", "C", "C", "C", "C", "C", "C", "C", "C", "C", "C", "C", "C", "C", "C", "C", "C", "C", "C", "C", "C", "C", "C", "C", "C", "C", "C", "C", "C", "C", "C", "C", "C", "C", "C", "C", "C", "C", "C", "C", "C", "C", "C", "C", "C", "C", "C", "C", "C", "C", "C", "C", "C", "C", "C", "C", "C", "C", "C", "C", "C", "O", "O", "O", "O", "O", "O", "O", "V", "V", "V", "V", "P", "P", "P", "P", "V", "V", "V", "V", "P", "P", "P", "P", "V", "V", "V", "V", "P", "P", "P", "P"], "cartesian_positions_angstrom": [[-3.91, -2.511, -16.22], [-1.627, 1.315, -16.205], [-4.457, 0.658, -16.138], [-2.273, 4.444, -16.146], [-6.209, 2.017, -15.168], [-5.579, -1.156, -15.004], [-2.913, 0.906, -14.349], [-3.808, 4.096, -14.364], [-1.299, -0.792, -13.195], [-2.194, 2.929, -13.233], [-4.894, 1.504, -13.16], [-3.901, -0.866, -13.182], [-1.258, 6.538, -11.968], [-5.049, 0.037, -11.934], [-2.518, 4.347, -11.925], [-2.531, -0.031, -11.928], [-1.229, 2.183, -11.91], [-3.716, 2.204, -11.928], [-3.799, -2.19, -11.908], [-6.298, 2.179, -10.56], [-1.262, 2.186, -10.546], [-3.788, -2.168, -10.547], [-5.04, 0.016, -10.53], [-2.519, -0.015, -10.537], [-2.517, 4.363, -10.531], [-3.772, 2.196, -10.538], [-1.259, 0.725, -10.036], [-5.042, 2.913, -10.035], [-3.776, 0.732, -10.028], [-1.262, 5.094, -10.018], [-5.04, -1.444, -10.018], [-2.518, -1.455, -10.01], [-2.518, 2.915, -10.015], [-1.261, 0.725, -8.487], [-1.259, 5.093, -8.475], [-5.042, 2.911, -8.485], [-3.772, 0.731, -8.483], [-5.033, -1.448, -8.479], [-2.518, 2.91, -8.476], [-2.521, -1.456, -8.474], [-2.516, 1.456, -7.964], [-3.779, 3.632, -7.962], [-5.041, -2.905, -7.969], [-3.776, -0.721, -7.96], [-5.032, 1.457, -7.97], [-1.261, -0.725, -7.964], [-1.256, 3.636, -7.965], [-3.774, 3.634, -6.42], [-3.773, -0.727, -6.419], [-2.512, 1.458, -6.421], [-1.257, 3.639, -6.424], [-5.032, -2.909, -6.425], [-1.256, -0.724, -6.423], [-5.034, 1.456, -6.427], [0.004, -0.0, -5.906], [-2.514, 4.364, -5.907], [-3.774, -2.182, -5.906], [-2.514, 0.004, -5.909], [-5.032, 0.003, -5.91], [-1.251, 2.184, -5.912], [-3.775, 2.18, -5.912], [-1.256, 6.541, -4.364], [-3.773, -2.181, -4.364], [-2.517, 0.002, -4.368], [-1.254, 2.18, -4.369], [-2.517, 4.362, -4.365], [-5.032, -0.0, -4.368], [-3.77, 2.182, -4.37], [-5.032, -1.454, -3.854], [-1.255, 5.086, -3.854], [-3.775, 0.73, -3.855], [-5.03, 2.905, -3.855], [-1.257, 0.727, -3.855], [-2.511, 2.908, -3.855], [-2.516, -1.45, -3.854], [-5.036, -1.454, -2.313], [-1.259, 5.088, -2.313], [-3.777, 0.727, -2.313], [-5.036, 2.907, -2.313], [-1.259, 0.727, -2.313], [-2.518, 2.907, -2.313], [-2.518, -1.454, -2.313], [-3.777, -0.727, -1.799], [-5.036, 1.454, -1.799], [-2.518, 1.454, -1.799], [-3.777, 3.634, -1.799], [-5.036, -2.907, -1.799], [-1.259, 3.634, -1.799], [-1.259, -0.727, -1.799], [-3.777, -0.727, -0.257], [-5.036, 1.454, -0.257], [-2.518, 1.454, -0.257], [-3.777, 3.634, -0.257], [-5.036, -2.907, -0.257], [-1.259, 3.634, -0.257], [-1.259, -0.727, -0.257], [-2.518, 0.0, 0.257], [-3.777, 2.18, 0.257], [-1.259, 2.18, 0.257], [-2.518, 4.361, 0.257], [-3.777, -2.18, 0.257], [-5.036, 0.0, 0.257], [-1.259, 6.541, 0.257], [-2.518, 0.0, 1.799], [-3.777, 2.18, 1.799], [-1.259, 2.18, 1.799], [-2.518, 4.361, 1.799], [-3.777, -2.18, 1.799], [-5.036, 0.0, 1.799], [-1.259, 6.541, 1.799], [-1.259, 0.727, 2.313], [-2.518, 2.907, 2.313], [-5.036, -1.454, 2.313], [-1.259, 5.088, 2.313], [-2.518, -1.454, 2.313], [-3.777, 0.727, 2.313], [-5.036, 2.907, 2.313], [-1.261, 0.724, 3.855], [-2.515, 2.905, 3.855], [-5.035, -1.457, 3.853], [-1.256, 5.085, 3.854], [-2.517, -1.458, 3.854], [-3.776, 0.725, 3.855], [-5.037, 2.905, 3.853], [-1.256, -0.732, 4.364], [-1.256, 3.632, 4.368], [-5.037, -2.91, 4.367], [-5.033, 1.454, 4.366], [-3.776, -0.731, 4.366], [-3.776, 3.628, 4.366], [-2.517, 1.452, 4.371], [-1.26, -0.731, 5.904], [-1.262, 3.635, 5.909], [-3.775, -0.729, 5.907], [-5.039, -2.908, 5.91], [-5.038, 1.452, 5.906], [-3.781, 3.63, 5.91], [-2.517, 1.451, 5.915], [-0.002, -0.003, 6.42], [-3.78, -2.182, 6.427], [-2.522, 4.356, 6.421], [-2.515, -0.007, 6.424], [-5.035, 0.0, 6.417], [-1.261, 2.184, 6.431], [-3.776, 2.177, 6.427], [-6.297, 2.176, 7.958], [-3.781, -2.184, 7.971], [-5.037, 0.0, 7.953], [-2.517, -0.01, 7.962], [-2.52, 4.353, 7.966], [-3.773, 2.175, 7.976], [-1.26, 2.181, 7.981], [-5.043, 2.893, 8.481], [-1.262, 5.086, 8.468], [-2.519, -1.469, 8.476], [-5.038, -1.437, 8.481], [-1.259, 0.72, 8.492], [-3.769, 0.716, 8.49], [-2.517, 2.906, 8.505], [-1.296, 0.722, 9.857], [-5.1, 2.884, 9.868], [-3.759, 0.735, 9.851], [-5.023, -1.415, 9.871], [-1.264, 5.102, 9.864], [-2.511, -1.493, 9.881], [-2.521, 2.912, 9.914], [-3.646, -0.585, 11.129], [-3.925, 3.575, 11.104], [-0.318, -0.009, 11.179], [-1.22, 3.701, 11.141], [-4.991, 1.005, 12.296], [-4.636, -2.347, 12.291], [-1.975, -0.282, 12.94], [-2.602, 3.083, 13.106], [-1.5, 5.021, 14.049], [-3.093, -2.097, 14.078], [-0.89, 1.604, 14.137], [-3.643, 1.074, 14.162], [-4.838, -0.784, 15.033], [-5.396, 2.504, 15.011], [-2.279, 1.411, 16.028], [-2.91, 4.701, 15.966], [-0.532, 0.046, 16.882], [-1.201, 3.341, 16.94], [-4.013, 2.786, 16.902], [-3.384, -0.489, 16.902], [-5.112, 0.867, 17.839], [-4.486, -2.385, 17.785], [-2.635, 3.057, 18.8], [-1.935, -0.193, 18.778]]}}], "notes_on_the_results": {"notes": ["the search could add or remove atoms at the chemical potentials given, as if from a reservoir, and the interface energy includes what that gained; had the two crystals been their only source, with pure elements left over, the same cells would give −3.88 J/m², or less if those elements reacted in turn"]}, "run_times": ["structure search with the learned potential PET-MAD, 2 runs (190 atoms): 925 to 1,283 s each on 16 vCPUs (AMD EPYC, Intel Xeon).", "r²SCAN relaxation in our DFT code, 2 runs (190 atoms): 245 to 310 s each on 16 vCPUs (Intel Xeon).", "r²SCAN single point in our DFT code, 2 runs (190 atoms): 1,830 to 1,871 s each on 16 vCPUs (Intel Xeon)."]}